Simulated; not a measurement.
{"formula": "C7H14N4O3", "space_group": "P-1", "property": "band gap", "method": {"name": "HSE06, without phonons or spin–orbit coupling, but for the values that name the coupling", "program": "dft", "known_error": "In our tests on crystals of molecules or rare-gas atoms, HSE06's gap was 2 to 4.6 eV narrower than our G₀W₀'s and 3.8 narrower than one measured band gap, though 0.3 above one edge of absorption."}, "notes": ["Coordinates of k are in the reciprocal axes of the conventional cell."], "values": {"band_gap_eV": 4.34, "gap_type": "indirect, but nearly direct", "valence_top_at": "zone-boundary point k = (0, 0.5, −0.5)", "conduction_bottom_at": "zone-boundary point k = (0, 0, 0.5)", "least_direct_gap_eV": 4.36, "least_direct_gap_at": "zone-boundary point k = (0, 0, 0.5)", "band_gap_with_spin_orbit_eV": 4.34}, "structure": {"cell": {"a": 7.887, "b": 8.231, "c": 8.585, "alpha": 103.66, "beta": 105.26, "gamma": 114.08}, "sites": [["C", "2i", 0.0054, 0.2235, 0.1803], ["C", "2i", 0.0475, 0.8412, 0.3614], ["C", "2i", 0.2268, 0.7454, 0.189], ["C", "2i", 0.2219, 0.8901, 0.309], ["C", "2i", 0.3866, 0.7973, 0.1393], ["C", "2i", 0.4101, 0.6624, 0.01], ["C", "2i", 0.4741, 0.8743, 0.6693], ["H", "2i", 0.0535, 0.1164, 0.7097], ["H", "2i", -0.04, 0.6871, 0.3302], ["H", "2i", 0.095, 0.6566, 0.6556], ["H", "2i", 0.1001, 0.9221, 0.501], ["H", "2i", 0.1566, 0.4937, 0.382], ["H", "2i", 0.1082, 0.5963, 0.1371], ["H", "2i", 0.1586, 0.1447, 0.0514], ["H", "2i", 0.2992, 0.382, 0.2102], ["H", "2i", 0.3913, 0.6907, 0.8902], ["H", "2i", 0.344, 0.9741, 0.8239], ["H", "2i", 0.3833, 0.4825, 0.5998], ["H", "2i", 0.404, 0.2973, 0.5472], ["H", "2i", 0.2971, 0.5138, -0.0233], ["H", "2i", 0.4388, 0.3194, 0.936], ["O", "2i", 0.1561, 0.9389, 0.8943], ["O", "2i", 0.3318, 0.7033, 0.6098], ["O", "2i", 0.4382, 0.41, 0.647], ["N", "2i", 0.0227, 0.3692, 0.3073], ["N", "2i", 0.1617, 0.2598, 0.1322], ["N", "2i", 0.3676, 0.075, 0.3785], ["N", "2i", 0.4677, 0.015, 0.7882]], "relaxed_in": "r²SCAN+rVV10", "starting_structure": "a measured one from the Crystallography Open Database"}, "ground_state": {"method": "r²SCAN+rVV10", "program": "dft", "energy_above_hull_meV_per_atom": 80, "band_gap_eV": 3.47, "magnetic_order": "none"}, "notes_on_the_results": {"notes": ["Spin–orbit coupling doesn't change the gap in r²SCAN on this structure, and so is taken not to change HSE06's.", "The remaining notes are on the crystal's structure and ground state.", "Its volume ends 8% smaller than in the measured structure from which it began. The calculation leaves out thermal and zero-point expansion."]}, "run_times": {"this_property": ["HSE06 single point with band energies (56 atoms, 18 k-points, bands at 6 k-points): 26 s on 16 vCPUs (AMD EPYC).", "r²SCAN single point, 2 runs (56 atoms): 9 s (3×3×3 k-mesh) and 16 s (100 k-points) on 16 vCPUs (AMD EPYC).", "r²SCAN single point with band energies, 2 runs (56 atoms, 3×3×3 k-mesh): 9 s (bands at 22 k-points) and 12 s (bands at 69 k-points) on 16 vCPUs (AMD EPYC).", "r²SCAN+SOC single point with band energies (56 atoms, 3×3×3 k-mesh, with a search for the band edges over many further k-points): 21 s on 16 vCPUs (AMD EPYC).", "Together these used 25 vCPU-minutes.", "Of these, the runs added for a study of the band edges with spin–orbit coupling (methods run: r²SCAN, r²SCAN+SOC) used 18 vCPU-minutes.", "A calculation may also rest on runs that weren't added for it."]}}